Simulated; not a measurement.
{"material": "amorphous Sb₂₈Se₆₂Te₁₀", "nominal_atomic_percent": {"Sb": 28.0, "Se": 62.0, "Te": 10.0}, "how_its_cells_were_made": "A learned potential (a NEP) cooled 6 melts of about 100 atoms (starting temperature 1200 K) at 0.7 K/ps, under 0.3 GPa, and another, PET-MAD, annealed them. VASP, in r²SCAN+rVV10 without spin, then relaxed each glass's atoms and volume at 0 K. The melts were cooled under a load, which was chosen to bring six trial glasses near their measured densities. So fast a quench leaves more disorder than a real glass has, and the composition may really crystallise or unmix.", "cells": 6, "density": {"method": "The volume that VASP's r²SCAN+rVV10 gave after the learned potential's quench.", "known_error": "It was about 4% under the measured density in 32 chalcogenide glasses and films.", "g_per_cm3": 5.13}, "thermal_conductivity": {"method": "Calculated by the harmonic theory of Allen and Feldman, in r²SCAN+rVV10 without spin, by our plane-wave PAW DFT code. That relaxed each cell's atoms again at its volume, to 0.003 eV/Å, and found its force constants by perturbation theory, at 300 eV and Γ. They were interpolated to 4×4×4 wavevectors, with the long-ranged forces of the Born charges. Those forces are left out in cells 1, 2 and 5, where the filled and empty levels at that k-point, which may be a defect's, lie within 0.5 eV, and the levels there are smeared by 0.05 eV. A mode's diffusivity sums its couplings to the others by the heat flux, and we gave that sum's delta function a Gaussian's standard deviation of 0.32 to 0.33 meV, which is four spacings of the lower half of the modes. The modes have Bose–Einstein statistics, and the structure is frozen at every temperature. Anharmonicity, the long free paths of sound waves, any electrons' heat and a film's interfaces are left out.", "known_error": "It usually reads low, and it failed its check on changes. For about 35 chalcogenide glasses and films at room temperature, it gave a median of about 0.75 of the measured value, and 0.6 to 1.15 for eight in ten. Most bulk selenides read about 0.7, as did Ge₂Sb₂Te₅, the best-measured film, while one laboratory's films and two Te-rich glasses mostly read high. It followed the changes among bulk Ge–Ga–Se glasses, but among like tellurides it did worse than assuming none. Other temperatures are unchecked, and many such glasses soften or crystallise below 600 K.", "numerical_tests": "In tests on about ten chalcogenide cells, another k-point moved the value at 300 K by up to 4%, and the recommended 500 eV by about 1% at most. Leaving out the Born charges' forces lowered it by 2 to 6%. VASP's force constants, with our own sum, gave 7% more in one cell. Twice the atoms moved GeSe₂'s by −1 ± 3%.", "cautions": ["Some of these results are doubtful; see the notes after them."], "at_300_k_w_per_m_k": 0.162, "its_standard_error_over_the_cells": 0.003, "by_cell_at_300_k_w_per_m_k": {"1": 0.161, "2": 0.168, "3": 0.163, "4": 0.167, "5": 0.162, "6": 0.151}, "thermal_diffusivity_at_300_k_mm2_per_s": 0.125, "by_temperature_w_per_m_k": {"100 K": 0.147, "150 K": 0.156, "200 K": 0.159, "250 K": 0.161, "300 K": 0.162, "400 K": 0.163, "500 K": 0.164, "600 K": 0.164}, "notes_on_the_results": {"cautions": ["In cells 1, 2, 3 and 4, some interpolated modes away from Γ are imaginary, and are left out."]}}, "minimum_thermal_conductivity": {"method": "Cahill and Pohl's formula, for comparison, with the speeds of sound from Voigt's averages of VASP's r²SCAN+rVV10 elastic constants. For those a learned potential proposed how the ions follow a strain.", "known_error": "It reads high. For about 35 chalcogenides, the value at 300 K was a median 1.3 times the measured one, and 1.1 to 2.1 for eight in ten. Such cells' Young's moduli average about 14% under the measured ones, so the speeds are probably a little low.", "longitudinal_and_transverse_speeds_km_per_s": [2.2, 1.17], "at_300_k_w_per_m_k": 0.25, "at_high_temperature_w_per_m_k": 0.26}, "thermodynamics": {"method": "Our harmonic sums over the same r²SCAN+rVV10 modes of our DFT code, at constant volume.", "known_error": "They weren't checked against measurements. They leave out anharmonicity, expansion, the glass transition and the configurational entropy.", "heat_capacity_j_per_g_k": {"100 K": 0.202, "150 K": 0.229, "200 K": 0.242, "250 K": 0.248, "300 K": 0.252, "400 K": 0.255, "500 K": 0.257, "600 K": 0.258}, "vibrational_entropy_at_300_k_j_per_k_and_mole_of_atoms": 45.7, "zero_point_energy_mev_per_atom": 21.4}, "vibrations": {"method": "Our sums over the same harmonic r²SCAN+rVV10 modes and Allen–Feldman diffusivities of our DFT code, with the cells pooled. A participation ratio is 1 where all atoms share a mode's energy equally.", "known_error": "They weren't checked against measurements. In four cells of various glasses, VASP's wavenumbers agreed within about 5 cm⁻¹ (root mean square). So small a cell describes the lowest band poorly, and overstates a localised mode's participation ratio.", "columns": ["per cent of the modes", "their mean diffusivity in mm²/s", "per cent of the conductivity at 300 K", "their mean participation ratio at Γ", "per cent of the infrared intensity at Γ, by the Born charges of cells 3, 4 and 6"], "by_wavenumber_per_cm": {"0 to 20": [3.3, 0.47, 12.7, 0.42, 0.5], "20 to 40": [10.5, 0.27, 23.4, 0.47, 2.6], "40 to 60": [13.0, 0.196, 20.8, 0.48, 4.9], "60 to 80": [12.8, 0.137, 14.3, 0.45, 7.1], "80 to 100": [11.5, 0.107, 10.0, 0.39, 8.5], "100 to 120": [8.6, 0.08, 5.5, 0.29, 9.5], "120 to 140": [4.3, 0.049, 1.7, 0.15, 5.3], "140 to 160": [4.5, 0.042, 1.5, 0.13, 14.9], "160 to 180": [6.4, 0.056, 2.8, 0.19, 21.1], "180 to 200": [8.6, 0.059, 3.9, 0.24, 12.7], "200 to 220": [9.1, 0.038, 2.6, 0.2, 8.5], "220 to 240": [5.3, 0.018, 0.7, 0.11, 4.2], "240 to 260": [1.2, 0.002, 0.0, 0.03, 0.3], "260 to 280": [0.8, 0.001, 0.0, 0.03, 0.1], "280 to 300": [0.1, 0.0, 0.0, 0.02, 0.0]}}, "run_times": ["r²SCAN+rVV10 relaxation, perturbation theory and Allen–Feldman sums in our DFT code, 3 runs (100 atoms): 1,141 to 1,331 s each on 16 vCPUs (AMD EPYC).", "r²SCAN+rVV10 relaxation, perturbation theory with a field and Allen–Feldman sums in our DFT code, 3 runs (100 atoms): 1,265 to 1,494 s each on 16 vCPUs (AMD EPYC)."]}